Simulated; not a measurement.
{"formula": "LaNi2Zn9", "space_group": "I4_1/amd", "property": "relaxed structure and formation energy", "method": {"name": "r²SCAN", "program": "dft", "known_error": "On alloys and other crystals with few anions or none in our tests, it missed measured formation enthalpies by 0.05 eV per atom and volumes by 1.5% on average. Its competing phases and elements may have used any of our builds. Put on one zero, their energies agreed within 0.13 meV per atom in nine of ten, but about one magnetic run in fifty ended in another state."}, "notes": ["A learned potential took the relaxation's first steps, and DFT finished it. No distortion of lower symmetry was looked for, except any that an order of spins or orbitals brings, so the crystal may be unstable against one.", "The hull is built from a list of measured and predicted phases of these elements, in the same method. Most of those were relaxed by a learned potential and then loosely by DFT, which in a few left the potential's cell as it was.", "In our tests the cohesive energies of 22 transition metals missed by 0.4 eV per atom on average, and a compound carries its elements' errors in proportion.", "The states at the Fermi level are averaged over about 0.1 eV.", "A label such as Zn1 counts that element's sites, in the structure's order.", "The formation energy is relative to double hcp La, ferromagnetic fcc Ni and hcp Zn.", "Our list of phases has no other structure of this formula, so none was compared."], "structure": {"origin_choice": 2, "cell": {"a": 10.347, "c": 6.727}, "sites": [["La", "4a", 0, 0.75, 0.125], ["Ni", "8d", 0, 0, 0.5], ["Zn", "4b", 0, 0.25, 0.375], ["Zn", "32i", 0.1231, 0.0456, 0.1917]], "relaxed_in": "r²SCAN", "before_relaxation": {"source": "a calculated one from the Alexandria database", "space_group": "I4_1/amd", "origin_choice": 2, "cell": {"a": 10.497, "c": 6.796}, "sites": [["La", "4a", 0, 0.75, 0.125], ["Ni", "8d", 0, 0, 0.5], ["Zn", "4b", 0, 0.25, 0.375], ["Zn", "32i", 0.1224, 0.0464, 0.1891]]}}, "values": {"formation_energy_eV_per_atom": -0.316, "energy_above_hull_meV_per_atom": 0, "cohesive_energy_eV_per_atom": 2.52, "band_gap_eV": 0.0, "states_at_fermi_level_per_eV_per_atom": 0.58, "unenhanced_sommerfeld_coefficient_mJ_per_K2_per_mol_of_atoms": 1.37, "density_g_per_cm3": 7.79, "volume_Å3_per_atom": 15.01, "magnetic_order": "none", "dimensions_of_bonding": 3, "is_polar": false, "nearest_neighbours_Å": {"Ni–Zn": 2.48, "La–Zn": 3.26}, "neighbours": {"La": "18 Zn (8 at 3.26, 8 at 3.34 and 2 at 3.36 Å) and 4 Ni at 3.61 Å", "Ni": "10 Zn (4 at 2.48, 4 at 2.52 and 2 at 2.72 Å) and 2 La at 3.61 Å", "Zn1": "4 Ni at 2.72 Å, 8 Zn at 2.76 Å and 2 La at 3.36 Å", "Zn2": "2 Ni at 2.48 and 2.52 Å, 8 Zn at 2.55 to 2.76 Å and 2 La at 3.26 and 3.34 Å"}, "lowest_mixture_of_other_formulas": [{"formula": "LaNiZn12", "space_group": "Fm-3c", "share_of_atoms": 0.7, "formation_energy_eV_per_atom": -0.299, "structure_is_by_analogy": true}, {"formula": "LaNi2Zn3", "space_group": "P6/mmm", "share_of_atoms": 0.2, "formation_energy_eV_per_atom": -0.367, "structure_is_by_analogy": true}, {"formula": "NiZn", "space_group": "P4/mmm", "share_of_atoms": 0.1, "formation_energy_eV_per_atom": -0.254, "structure_is_from": "the Materials Project"}], "energy_above_that_mixture_meV_per_atom": -8}, "notes_on_the_results": {"notes": ["The relaxed crystal is itself among the listed phases, one from Alexandria.", "No lower state came from starting with parallel or opposed spins."]}, "run_times": {"relaxation_and_ground_state": ["The learned potential PET-OMat, first guess at the structure, which DFT may not use (24 atoms): 9 s on 4 vCPUs (Intel Xeon).", "r²SCAN single point, 2 runs (24 atoms): 16 s (96 k-points, light settings) and 23 s (32 k-points, spin-polarised) on 4 vCPUs (Intel Xeon).", "r²SCAN single point, 10 runs: from 7 s (24 atoms, 96 k-points, spin-polarised, light settings) to 71 s (48 atoms, 108 k-points, spin-polarised, light settings) on 16 vCPUs (AMD EPYC), summing to 3.7 min.", "r²SCAN relaxation (24 atoms, 108 k-points, 6 steps): 15 s on 16 vCPUs (AMD EPYC).", "r²SCAN single point with band energies (24 atoms, 160 k-points, bands at 81 k-points): 19 s on 16 vCPUs (AMD EPYC).", "Together these used 71 vCPU-minutes."]}}